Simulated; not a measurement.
{"molecule": "MoPhF5", "what": "The cross section and rate for the ionisation of pentafluoro(phenyl)molybdenum by electrons, with its polarisability, in the gas", "formula": "C6H5F5Mo", "ligands": {"Ph": "phenyl"}, "about": "Each species is calculated as one molecule in vacuum, in its lowest form found. Molecules are chosen to fill series, and some have never been made.", "series": ["The ions of MoF5X, in the gas"], "method": {"structure": "The lowest form found of the neutral, a singlet, from starts that the learned potential OrbMol-v2 proposed. It was relaxed in ωB97X-D3(BJ), in PySCF.", "cross_section": "The binary-encounter-Bethe (BEB) model of Kim and Rudd (Phys. Rev. A 50, 3954), a formula with no fitted constant, on the binding and kinetic energies of Hartree–Fock orbitals from PySCF 2.15.1. Those are in def2-TZVP. The level with the largest share (94%) of the orbital that ωB97X-D3(BJ)'s ion lacks is moved to ωB97M-V's vertical ionisation energy, as is any that lies above that, and the others keep Hartree–Fock's energies, which are often too deep. The rates depend strongly on those levels, so they're rougher than the peak. It's the total over all the ions that a collision gives, but leaves out excitation followed by autoionisation. Orbitals of like energies are listed together. Atoms beyond Ne have that basis uncontracted, and SBKJC core potentials, after Huo and Kim (Chem. Phys. Lett. 319, 576). Ionisation from those cores is left out.", "on_G₀W₀'s_levels": "The same sum, on ωB97X-D3(BJ)'s orbitals in that basis, with their binding energies from PySCF's G₀W₀ (density-fitted, by analytic continuation), and with no level moved. Each estimates a band of the photoelectron spectrum, without spin–orbit coupling, though beyond about 20 eV a real band often breaks up into satellites. Levels that DFT puts deeper than 40 eV only keep DFT's energies, and are marked so. A level's make-up is Löwdin's, in the free atoms' orbitals.", "dipole_and_polarisability": "ωB97M-V without its VV10 term, in PySCF, with all electrons in x2c-TZVPPall and diffuse functions. The polarisability is the electronic part alone, from the dipole in small static fields."}, "checks_against_measurements": ["On 1 measured peak cross section of a transition metal's compound, BEB on Hartree–Fock's levels is off by 0.30 Å² (2.0%), but that is too few to judge. BEB on G₀W₀'s levels is off by 9.7%.", "The rates, and the cross sections away from the peak, aren't checked.", "On 23 measured first photoelectron bands of transition metals' compounds (mostly closed shells), G₀W₀ is off by a mean of 0.25 eV (2.6%) and at most 0.7 eV, which passes the limit of 5% that was set beforehand. Their deeper levels aren't checked.", "On 16 measured polarisabilities (of hydrides, halides, three metallocenes and OsO4), ωB97M-V is off by a mean of 0.31 Å³ (3.6%), which passes the limit of 6% that was set beforehand, as do its trends. It had no case like this one, so this counts as unchecked."], "vertical_ionisation_energy_eV": {"ωB97M-V": 9.8, "PBE0-D3(BJ)": 9.77, "r²SCAN-D4": 9.67, "B2GP-PLYP-D3(BJ)": 9.89}, "Hartree–Fock_orbitals_[binding_eV,kinetic_eV,electrons]": [[10.2, 28.4, 2, "moved to the ionisation energy"], [10.4, 31.5, 2], [13.1, 51.8, 2], [14.5, 37.8, 2], [14.8, 27.0, 2], [15.8, 45.6, 2], [16.7, 56.4, 2], [17.0, 90.7, 2], [17.2, 81.3, 2], [17.4, 69.0, 2], [17.7, 78.8, 6], [18.0, 58.9, 4], [18.4, 76.3, 6], [19.1, 71.8, 2], [20.0, 67.2, 4], [20.1, 57.8, 2], [20.7, 59.0, 2], [21.1, 74.2, 4], [23.4, 40.1, 4], [28.6, 42.8, 4], [32.4, 39.4, 2], [42.6, 108.0, 6], [43.5, 104.3, 4], [58.2, 51.4, 6], [89.8, 33.6, 2], [307.0, 435.9, 12], [716.0, 1013.4, 10]], "BEB_cross_section_Å²": {"10 eV": 0.0293, "12 eV": 0.529, "15 eV": 1.43, "20 eV": 3.89, "30 eV": 9.71, "50 eV": 15.8, "70 eV": 18.0, "100 eV": 18.7, "200 eV": 16.3, "500 eV": 10.3, "1000 eV": 6.49}, "its_peak": {"eV": 98, "Å²": 18.7}, "BEB_rate_coefficient_for_Maxwellian_electrons_m³_per_s": {"kT = 2 eV": {"value": 2.6e-16, "with_the_methods'_highest_and_lowest_ionisation_energies": [2.5e-16, 2.7e-16]}, "kT = 3 eV": {"value": 2.2e-15, "with_the_methods'_highest_and_lowest_ionisation_energies": [2.1e-15, 2.2e-15]}, "kT = 5 eV": {"value": 1.6e-14, "with_the_methods'_highest_and_lowest_ionisation_energies": [1.6e-14, 1.6e-14]}, "kT = 10 eV": {"value": 9.6e-14, "with_the_methods'_highest_and_lowest_ionisation_energies": [9.6e-14, 9.7e-14]}}, "on_G₀W₀'s_levels": {"G₀W₀_levels_[binding_eV,kinetic_eV,electrons,make-up]": [[9.9, 30.7, 2, "97% C 2p"], [10.0, 34.9, 2, "90% C 2p"], [11.5, 53.6, 2, "55% C 2p"], [13.0, 39.2, 2, "68% C 2p, 29% H 1s"], [13.5, 49.6, 2, "58% C 2p, 27% F 2p"], [13.6, 44.3, 2, "67% C 2p, 24% F 2p"], [14.1, 87.3, 4, "88% F 2p"], [14.5, 85.1, 2, "89% F 2p"], [15.0, 75.9, 2, "79% F 2p"], [15.0, 86.0, 4, "93% F 2p"], [15.3, 52.8, 2, "45% C 2p, 36% F 2p"], [15.5, 76.7, 6, "81% F 2p"], [15.9, 52.4, 4, "50% C 2p, 31% F 2p"], [16.4, 63.5, 2, "57% F 2p"], [17.1, 68.2, 4, "66% F 2p, 21% Mo 4d"], [17.4, 68.7, 2, "64% F 2p"], [18.0, 41.1, 2, "43% C 2p, 21% F 2p"], [18.0, 71.8, 4, "68% F 2p, 22% Mo 4d"], [20.2, 40.6, 4, "51% C 2p, 30% C 2s"], [24.2, 43.6, 4, "60% C 2s, 28% C 2p"], [27.0, 40.0, 2, "72% C 2s"], [35.9, 109.7, 6, "93% F 2s"], [36.6, 105.2, 4, "86% F 2s"], [51.2, 50.8, 6, "95% Mo 4p", "DFT's"], [78.4, 33.5, 2, "97% Mo 4s", "DFT's"], [280.6, 435.4, 12, "99% C 1s", "DFT's"], [674.4, 1012.8, 10, "100% F 1s", "DFT's"]], "BEB_cross_section_Å²": {"10 eV": 0.0111, "12 eV": 0.586, "15 eV": 1.89, "20 eV": 6.03, "30 eV": 13.2, "50 eV": 20.1, "70 eV": 22.4, "100 eV": 22.9, "200 eV": 19.6, "500 eV": 12.3, "1000 eV": 7.65}, "its_peak": {"eV": 92, "Å²": 22.9}, "BEB_rate_coefficient_for_Maxwellian_electrons_m³_per_s": {"kT = 2 eV": 3.4e-16, "kT = 3 eV": 3e-15, "kT = 5 eV": 2.2e-14, "kT = 10 eV": 1.3e-13}, "agreement": "Its first level, at 9.93 eV, is 1% above ωB97M-V's vertical ionisation energy. Its peak is 23% above that on Hartree–Fock's levels, and its rate at kT = 3 eV is 38% above theirs."}, "in_ωB97M-V": {"dipole_moment_D": 3.98, "mean_polarisability_Å³": 18.3}, "atoms_in_ωB97X-D3(BJ)_Å": "Mo 0.000 0.000 0.000; C 2.215 -2.031 0.196; C 2.994 -3.108 -0.236; C 2.490 -4.006 -1.176; C 1.205 -3.829 -1.699; C 0.426 -2.749 -1.291; C 0.937 -1.845 -0.351; H 2.611 -1.348 0.949; H 3.994 -3.250 0.183; H 3.099 -4.855 -1.501; H 0.806 -4.538 -2.429; H -0.575 -2.608 -1.703; F 1.220 1.368 0.003; F -1.269 0.898 0.982; F 0.689 -0.377 1.665; F -1.505 -0.949 -0.489; F 0.105 0.311 -1.804", "run_times": ["ωB97X-D3(BJ) relaxations of a neutral species, with its vibrations, and its single points in four functionals and with spin–orbit coupling, and its ions at that structure, its Hartree–Fock orbitals and its dipole in small fields, in PySCF (17 atoms): 1,028 s on 16 vCPUs (AMD EPYC).", "ωB97X-D3(BJ) single points of a neutral and its cation, with the neutral's Hartree–Fock orbitals and G0W0 levels, in PySCF (17 atoms): 321 s on 16 vCPUs (AMD EPYC)."]}